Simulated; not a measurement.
{"formula": "CsRb(O2)2", "space_group": "C2/m", "property": "Bader charges", "method": {"name": "r²SCAN, with Bader's analysis of the density", "program": "our DFT code", "known_error": "In our tests on over 100 crystals, our DFT code's and VASP's mean charges of an element differed by 0.01 e in the median, and by about 0.3 e at most, in perchlorates, where our DFT code's match a calculation with all the electrons."}, "notes": ["A Bader charge is not an oxidation state: in a salt it's usually smaller, and in an alloy it also counts how the atoms share the space.", "Our own script averages the atoms' charges, and gives any maximum of the density on a bond between two like atoms of a non-metal or metalloid to those atoms.", "The remaining notes are on the crystal's structure and ground state.", "Where the moments lie on non-metals, the gap in r²SCAN can be far narrower than a hybrid functional's.", "r²SCAN can choose the wrong magnetic order, or give one to a crystal that really has none."], "caution": "Some of these results are doubtful; see the notes after them.", "structure": {"cell": {"a": 8.205, "b": 4.451, "c": 8.262, "beta": 121.33}, "sites": [["Cs", "2a", 0, 0, 0], ["Rb", "2d", 0, 0.5, 0.5], ["O", "4i", 0.1918, 0, 0.7774], ["O", "4i", 0.2864, 0, 0.6866]], "relaxed_in": "r²SCAN", "starting_structure": "a calculated one from the Alexandria database"}, "values": {"mean_charges_e": null}, "ground_state": {"method": "r²SCAN", "program": "our DFT code", "energy_above_hull_meV_per_atom": 2, "magnetic_order": "ferromagnetic"}, "notes_on_the_results": {"notes": ["A run for this analysis departs from the ground state's: the energy differs by over 25 meV per atom. So one of the two isn't converged, or they are in different states. For that reason its figures, which follow, don't count as the crystal's values.", "Bader charges, in e, as each element's mean: Cs +0.88, Rb +0.88 and O −0.44.", "The atoms' regions have mean volumes, in Å³, of: Cs 35.5, Rb 25.8 and O 16.9.", "The remaining notes are on the crystal's structure and ground state.", "The gap depends on the magnetic order: on the k-points of the final runs in r²SCAN, an order with opposed spins at +2.6 meV per O has a gap about 0.3 eV wider than the given order's."]}, "run_times": {"this_property": ["Our DFT code, r²SCAN single point with Bader charges (6 atoms, 400 k-points, spin-polarised): 20 s on 16 vCPUs (Intel Xeon)."]}}